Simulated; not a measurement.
{"formula": "Ba2LaMoO6", "space_group": "P2_1/c", "property": "lattice thermal conductivity", "of": {"temperature_K": 600}, "method": {"name": "the phonons' Boltzmann equation with three-phonon, four-phonon and isotope scattering but none by spins, and wave-like tunnelling between branches, on forces from r²SCAN+U", "program": "The DFT code, phono3py 4.13 and FourPhonon 1.3, with our own scripts for the force constants", "known_error": "Our test against measurement left out runs that failed such a check."}, "notes": ["The crystal is taken as perfectly ordered, and any mixing of its elements on one kind of site, as in a solid solution, would usually lower the conductivity, and greatly if their masses differ widely.", "The forces are those of the ferromagnetic state that was calculated, at 0 K. Heat that the spins carry is left out, and so is their scattering of phonons. That scattering would lower the lattice's part, above all where the spins are disordered. In our test at 300 K, MnF₂, MnO and MnTe, and NiO and Fe₂O₃ with a U, came out at 0.7 to 1.4 times their measured conductivities, but Cr₂O₃ at 3.4 times.", "An element's sites are numbered in the order in which the structure lists them.", "Wavevectors q are in the reciprocal axes of the conventional cell.", "The remaining notes are on the crystal's structure and ground state.", "The gap in r²SCAN+U may be too narrow, but a U on Mo or W can also open a gap in a crystal that is really a metal.", "r²SCAN+U can choose the wrong magnetic order, or give one to a crystal that really has none.", "A U can give moments to a compound with one d electron that really has none, as it does the metal SrVO₃, and VO₂, whose ions really pair."], "caution": "Some of these results are doubtful; see the notes after them.", "structure": {"cell": {"a": 6.107, "b": 6.054, "c": 10.586, "beta": 125.17}, "sites": [["Ba", "4e", 0.2518, 0.0155, 0.7494], ["La", "2a", 0, 0, 0], ["Mo", "2d", 0.5, 0, 0.5], ["O", "4e", 0.2113, 0.0076, 0.2703], ["O", "4e", 0.2775, 0.7065, 0.032], ["O", "4e", 0.3361, 0.246, 0.5307]], "relaxed_in": "r²SCAN+U (U = 2.7 eV on Mo)", "starting_structure": "a calculated one from the Alexandria database"}, "values": {"conductivity_W_per_m_K": null}, "ground_state": {"method": "r²SCAN+U", "program": "dft", "energy_above_hull_meV_per_atom": 19, "magnetic_order": "ferromagnetic"}, "notes_on_the_results": {"notes": ["Those differ slightly, which adds to the error of any difference between the runs, and can by itself fail a check.", "The conductivity isn't settled, since the fitted force constants miss the cubic forces by 32.7%, where the limit is 25%. That is a failure of the fit, which in a magnet or a metal can come of the electrons changing their state as the atoms move.", "Its phonons' widths are on average 17.8% of their frequencies, counting none as over 100%, where we trust this perturbation theory only up to 8%. The solution itself came to 0.93 W/(m K), as a mean over directions. That and the figures below may be far off, and count as no values. In our tests, crystals that were too anharmonic mostly came out at 0.4 to 0.9 times their measured conductivities, but CuI at 4 times. The force constants were fitted to the forces in 68 randomly displaced supercells, with Born charges found by perturbation theory with PBEsol+U, on the crystal as relaxed in that, with a U of 4.38 eV on Mo.", "By direction, the solution came to 0.95 W/(m K) along a, 0.94 along b and 0.92 along c, and its principal values are 0.89, 0.94 and 0.95. The lowest lies 13° from the normal to a and b.", "The heat capacity is 2.48 MJ/(m³ K). In displacements as large as classical thermal motion's, the cubic forces are 24% of the harmonic ones. The strongest bonds set that figure, which says little of a loosely held atom. Over all the modes, most of which carry little heat, the phonons' widths are on average 17.8% of their frequencies. Four-phonon collisions make 31% of the scattering of those that carry the heat.", "Half of the heat is carried by phonons below 100 cm⁻¹, and nine tenths below 416, in a spectrum that reaches 759. Half is carried by free paths of over 0.43 nm, in modes that hold 7.6% of the heat capacity. Half is carried by phonons that are faster than 1.8 km/s, and half by those that live longer than 0.36 ps. These medians follow whichever modes still carry the heat, so more scattering can raise them.", "By frequency, in steps of 100 cm⁻¹ from zero, the shares of the heat are 50, 27, 4, 8, 4, 0 and 4%, with 2% above 700. By branch, counted from the lowest at each wavevector, the first 6 carry 11, 16, 10, 1, 2 and 2%, and the other 54 together 59%.", "These are the 8 modes with the largest shares of the heat on this mesh of 405 wavevectors, each with its number of equivalent wavevectors, its frequency, speed and lifetime, and their joint share: branch 3 at q = (0, 1/9, 0), ×2, 32 cm⁻¹, 5.0 km/s, 2.7 ps, 3.0%; branch 2 at q = (1/9, 1/9, 0), ×4, 26 cm⁻¹, 2.7 km/s, 3.0 ps, 1.8%; branch 3 at q = (1/9, 0, −1/5), ×2, 39 cm⁻¹, 5.3 km/s, 1.3 ps, 1.8%; branch 2 at q = (0, 0, 1/5), ×2, 19 cm⁻¹, 2.6 km/s, 4.7 ps, 1.7%; branch 2 at q = (1/9, 1/9, −1/5), ×4, 26 cm⁻¹, 2.7 km/s, 2.1 ps, 1.2%; branch 2 at q = (0, 1/9, 1/5), ×4, 28 cm⁻¹, 2.6 km/s, 1.7 ps, 1.0%; branch 2 at q = (1/9, 0, 0), ×2, 19 cm⁻¹, 2.6 km/s, 2.7 ps, 1.0%; branch 3 at q = (1/9, 0, 0), ×2, 38 cm⁻¹, 4.6 km/s, 0.78 ps, 0.9%. The modes nearest Γ also stand for the longer waves that the mesh misses, so their shares, and those of the lowest frequencies, depend on the mesh. The four-phonon rates are sampled at random, so the lifetime and share of a mode that is scattered mostly that way can be far off.", "It would be 14% higher without four-phonon scattering, the same with one isotope of each element, and the same by relaxation times, which treat every collision as resisting the flow. Tunnelling between modes gives 74% of it, or 0.69 W/(m K), which is left out of the shares of the heat above. In grains of 100 nm, whose walls scatter every phonon, it is 0.92 W/(m K), or 99% as much. That includes 0.69 W/(m K) of tunnelling, which was calculated again with the walls' scattering added to the modes' widths. Of the heat in those grains, tunnelling aside, half is carried below 104 cm⁻¹ and nine tenths below 420, and the lowest three branches carry 36%. With tunnelling, the conductivity within such a grain is 0.94 W/(m K) along a, 0.94 along b and 0.92 along c. Tunnelling isn't calculated again for the mean values without four-phonon scattering and with one isotope of each element, but is held at 0.69 W/(m K).", "By the fitted force constants, the lowest optical mode at Γ is 57 cm⁻¹, moving the atoms mostly along b, with 73% of its kinetic energy on Ba and 27% on O (13% on O2 and 12% on O3); and the lowest mode of the waves that double the cell, at q = (0, 0, 1/2), is 37 cm⁻¹, moving the atoms mostly along b, with 60% of its kinetic energy on Ba, 17% on La and 16% on O. Under 40 cm⁻¹ the fit can be off by tens of cm⁻¹, and can hide a weak instability. A mode can be low because its atoms are heavy, so these shares needn't show which atom is held most loosely.", "At 600 K its phonons are strongly damped. Heat then also shifts their frequencies, which is left out, and can change the value by a third or more.", "A separate calculation of its harmonic spectrum, by frozen waves, found no imaginary mode at its own wavevectors."]}, "run_times": {"this_property": ["Drawing of randomly displaced supercells: 2 s on 4 vCPUs (AMD EPYC).", "r²SCAN+U single point, 72 runs (spin-polarised): from 36 s (60 atoms, 2×2×2 k-mesh) to 7.7 min (100 atoms, 12 k-points) on 16 vCPUs, summing to 2.2 h.", "r²SCAN+U single point, with its SCF unconverged (100 atoms, 4 k-points, spin-polarised): 11 min on 16 vCPUs (AMD EPYC).", "r²SCAN+U single point, 2 runs (100 atoms, spin-polarised): 7.8 min (6 k-points) and 24 min (4 k-points) on 32 vCPUs.", "PBEsol+U single point, 4 runs (20 atoms, spin-polarised): from 12 s (18 k-points, light settings) to 24 s (36 k-points) on 4 vCPUs (AMD EPYC), summing to 67 s.", "PBEsol+U single point, 2 runs (20 atoms, spin-polarised): 16 s (108 k-points) and 24 s (144 k-points) on 16 vCPUs (AMD EPYC).", "PBEsol+U search for the lowest filling of the orbitals, 2 runs (20 atoms, 8 k-points, spin-polarised, light settings): 13 s to 3.2 min each on 4 vCPUs (AMD EPYC).", "PBEsol+U relaxation (20 atoms, 75 k-points, spin-polarised, 8 steps): 31 s on 16 vCPUs (AMD EPYC).", "PBEsol+U single point with band energies, 2 runs (20 atoms, 108 k-points, spin-polarised): 21 s (bands at 20 k-points) and 30 s (bands at 149 k-points) on 16 vCPUs (AMD EPYC).", "PBEsol+U DFPT permittivity and Born charges with their ground state (20 atoms, 72 k-points, further k-points of its own for the field's response, spin-polarised): 1.8 min on 16 vCPUs (AMD EPYC).", "phono3py and FourPhonon, phonon Boltzmann transport with three-phonon scattering and randomly sampled four-phonon processes, after a fit of force constants to given forces (20 atoms, 405 three-phonon q-points): 9.8 min on 16 vCPUs (AMD EPYC).", "Together these used 60 vCPU-hours."]}}